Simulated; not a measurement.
{"series": "exchange with a surface group, as the crystal changes (reaction: Mg(C₅H₅)₂(g) + H* → MgC₅H₅* + C₅H₆(g); face: (000-1); cover of the other sites: H; at a surface N atom, with one top atom in four uncovered)", "what_changes": "the crystal", "about": "These values are gathered from the members' own records, and the series may have further members that aren't given here. A pair of members is compared in the methods that have both. The methods disagree on it if two put it in opposite orders, each by more than any stated margin, and it's otherwise too close to tell if one is within that margin. Signs are counted likewise. A percentage is null where the mean size is within the margin. Agreement between methods doesn't show that they're right.", "quantities": [{"quantity": "the barrier from the lowest earlier minimum on the surface to the saddle, in eV", "methods_and_checks": ["Plane-wave PAW DFT on slabs in the DFT code, with no zero-point terms. A learned potential proposed the structures, r²SCAN+rVV10 converged them, and any other method is a single point on those. This sort of step hasn't been checked against measurements. Where 17 of our saddles' energies from the gas were set against experiments, mostly for small molecules on silicon and metals, r²SCAN+rVV10 was off by 0.38 eV on average (70% of their mean size), and too low in 16. On the same structures the error was 0.30 eV (55%) in rev-vdW-DF2, 0.28 eV (51%) in RPBE. RPBE has no dispersion term, so can put a state that dispersion binds, as it does a large adsorbed molecule, far too high. The methods' agreement is therefore also counted without it."], "members": [{"member": "AlN", "note": "Its own record lists a doubt.", "r²SCAN+rVV10": 1.42, "HSE06-D3(BJ)": 1.43, "rev-vdW-DF2": 1.26, "RPBE": 1.44, "ωB97M-V": 1.59}, {"member": "Al₀.₂₅Ga₀.₇₅N", "note": "Its own record lists a doubt. Its barrier is out of a deeper well, in which a bond has already changed.", "r²SCAN+rVV10": 1.44, "HSE06-D3(BJ)": 1.53, "rev-vdW-DF2": 1.3, "RPBE": 1.55, "ωB97M-V": 1.58}, {"member": "GaN", "note": "Its own record lists a doubt. Its barrier is out of a deeper well, in which a bond has already changed.", "r²SCAN+rVV10": 1.46, "HSE06-D3(BJ)": 1.58, "rev-vdW-DF2": 1.32, "RPBE": 1.42, "ωB97M-V": 1.64}, {"member": "InN", "note": "Its own record lists a doubt. Its saddle is very loose, or another motion's.", "r²SCAN+rVV10": 1.44, "HSE06-D3(BJ)": 1.54, "rev-vdW-DF2": 1.27, "RPBE": 1.16}, {"member": "In₀.₂₅Ga₀.₇₅N", "note": "Its own record lists a doubt. Its saddle is very loose, or another motion's.", "r²SCAN+rVV10": 1.62, "HSE06-D3(BJ)": 1.75, "rev-vdW-DF2": 1.45, "RPBE": 1.18, "ωB97M-V": 1.7}], "agreement": {"margin": 0.03, "all methods but RPBE": {"on_each_member's_sign": {"agree": 5, "disagree": 0}, "on_each_pair's_order": {"agree": 5, "disagree": 0, "too_close_to_tell": 5}}, "all methods": {"on_each_member's_sign": {"agree": 5, "disagree": 0}, "on_each_pair's_order": {"agree": 0, "disagree": 5, "too_close_to_tell": 5}}, "HSE06-D3(BJ) against r²SCAN+rVV10": {"on_each_member's_sign": {"agree": 5, "disagree": 0}, "on_each_pair's_order": {"agree": 5, "disagree": 0, "too_close_to_tell": 5}, "mean_difference": 0.09, "mean_absolute_difference_as_percent_of_the_mean_size": 6.1, "mean_absolute_difference_in_changes_between_members_as_percent_of_their_mean_size": 64.3}, "rev-vdW-DF2 against r²SCAN+rVV10": {"on_each_member's_sign": {"agree": 5, "disagree": 0}, "on_each_pair's_order": {"agree": 5, "disagree": 0, "too_close_to_tell": 5}, "mean_difference": -0.156, "mean_absolute_difference_as_percent_of_the_mean_size": 10.6, "mean_absolute_difference_in_changes_between_members_as_percent_of_their_mean_size": 21.4}, "ωB97M-V against r²SCAN+rVV10": {"on_each_member's_sign": {"agree": 4, "disagree": 0}, "on_each_pair's_order": {"agree": 4, "disagree": 0, "too_close_to_tell": 2}, "mean_difference": 0.143, "mean_absolute_difference_as_percent_of_the_mean_size": 9.6, "mean_absolute_difference_in_changes_between_members_as_percent_of_their_mean_size": 53.2}, "RPBE against r²SCAN+rVV10": {"on_each_member's_sign": {"agree": 5, "disagree": 0}, "on_each_pair's_order": {"agree": 0, "disagree": 3, "too_close_to_tell": 7}, "mean_difference": -0.126, "mean_absolute_difference_as_percent_of_the_mean_size": 12.1, "mean_absolute_difference_in_changes_between_members_as_percent_of_their_mean_size": 333.3}}}, {"quantity": "the largest rise on the whole way from the reactants to the products, any desorption included, in eV", "methods_and_checks": ["Plane-wave PAW DFT on slabs in the DFT code, with no zero-point terms. A learned potential proposed the structures, r²SCAN+rVV10 converged them, and any other method is a single point on those. This sort of step hasn't been checked against measurements. Where 17 of our saddles' energies from the gas were set against experiments, mostly for small molecules on silicon and metals, r²SCAN+rVV10 was off by 0.38 eV on average (70% of their mean size), and too low in 16. On the same structures the error was 0.30 eV (55%) in rev-vdW-DF2, 0.28 eV (51%) in RPBE. RPBE has no dispersion term, so can put a state that dispersion binds, as it does a large adsorbed molecule, far too high. The methods' agreement is therefore also counted without it."], "members": [{"member": "AlN", "note": "Its own record lists a doubt.", "r²SCAN+rVV10": 1.42, "HSE06-D3(BJ)": 1.43, "rev-vdW-DF2": 1.26, "RPBE": 1.63, "ωB97M-V": 1.59}, {"member": "Al₀.₂₅Ga₀.₇₅N", "note": "Its own record lists a doubt. Its barrier is out of a deeper well, in which a bond has already changed.", "r²SCAN+rVV10": 1.44, "HSE06-D3(BJ)": 1.53, "rev-vdW-DF2": 1.3, "RPBE": 1.76, "ωB97M-V": 1.58}, {"member": "GaN", "note": "Its own record lists a doubt. Its barrier is out of a deeper well, in which a bond has already changed.", "r²SCAN+rVV10": 1.46, "HSE06-D3(BJ)": 1.58, "rev-vdW-DF2": 1.32, "RPBE": 1.8, "ωB97M-V": 1.64}, {"member": "InN", "note": "Its own record lists a doubt. Its saddle is very loose, or another motion's.", "r²SCAN+rVV10": 1.44, "HSE06-D3(BJ)": 1.54, "rev-vdW-DF2": 1.27, "RPBE": 1.45}, {"member": "In₀.₂₅Ga₀.₇₅N", "note": "Its own record lists a doubt. Its saddle is very loose, or another motion's.", "r²SCAN+rVV10": 1.62, "HSE06-D3(BJ)": 1.75, "rev-vdW-DF2": 1.45, "RPBE": 1.39, "ωB97M-V": 1.7}], "agreement": {"margin": 0.03, "all methods but RPBE": {"on_each_member's_sign": {"agree": 5, "disagree": 0}, "on_each_pair's_order": {"agree": 5, "disagree": 0, "too_close_to_tell": 5}}, "all methods": {"on_each_member's_sign": {"agree": 5, "disagree": 0}, "on_each_pair's_order": {"agree": 1, "disagree": 5, "too_close_to_tell": 4}}, "HSE06-D3(BJ) against r²SCAN+rVV10": {"on_each_member's_sign": {"agree": 5, "disagree": 0}, "on_each_pair's_order": {"agree": 5, "disagree": 0, "too_close_to_tell": 5}, "mean_difference": 0.09, "mean_absolute_difference_as_percent_of_the_mean_size": 6.1, "mean_absolute_difference_in_changes_between_members_as_percent_of_their_mean_size": 64.3}, "rev-vdW-DF2 against r²SCAN+rVV10": {"on_each_member's_sign": {"agree": 5, "disagree": 0}, "on_each_pair's_order": {"agree": 5, "disagree": 0, "too_close_to_tell": 5}, "mean_difference": -0.156, "mean_absolute_difference_as_percent_of_the_mean_size": 10.6, "mean_absolute_difference_in_changes_between_members_as_percent_of_their_mean_size": 21.4}, "ωB97M-V against r²SCAN+rVV10": {"on_each_member's_sign": {"agree": 4, "disagree": 0}, "on_each_pair's_order": {"agree": 4, "disagree": 0, "too_close_to_tell": 2}, "mean_difference": 0.143, "mean_absolute_difference_as_percent_of_the_mean_size": 9.6, "mean_absolute_difference_in_changes_between_members_as_percent_of_their_mean_size": 53.2}, "RPBE against r²SCAN+rVV10": {"on_each_member's_sign": {"agree": 5, "disagree": 0}, "on_each_pair's_order": {"agree": 1, "disagree": 4, "too_close_to_tell": 5}, "mean_difference": 0.13, "mean_absolute_difference_as_percent_of_the_mean_size": 15.0, "mean_absolute_difference_in_changes_between_members_as_percent_of_their_mean_size": 345.2}}}, {"quantity": "the saddle's energy from the gas, in eV", "methods_and_checks": ["Plane-wave PAW DFT on slabs in the DFT code, with no zero-point terms. A learned potential proposed the structures, r²SCAN+rVV10 converged them, and any other method is a single point on those. This sort of step hasn't been checked against measurements. Where 17 of our saddles' energies from the gas were set against experiments, mostly for small molecules on silicon and metals, r²SCAN+rVV10 was off by 0.38 eV on average (70% of their mean size), and too low in 16. On the same structures the error was 0.30 eV (55%) in rev-vdW-DF2, 0.28 eV (51%) in RPBE. RPBE has no dispersion term, so can put a state that dispersion binds, as it does a large adsorbed molecule, far too high. The methods' agreement is therefore also counted without it."], "members": [{"member": "AlN", "note": "Its own record lists a doubt.", "r²SCAN+rVV10": 0.45, "HSE06-D3(BJ)": 0.11, "rev-vdW-DF2": 0.36, "RPBE": 1.63, "ωB97M-V": 0.5}, {"member": "Al₀.₂₅Ga₀.₇₅N", "note": "Its own record lists a doubt. Its barrier is out of a deeper well, in which a bond has already changed.", "r²SCAN+rVV10": 0.43, "HSE06-D3(BJ)": 0.2, "rev-vdW-DF2": 0.39, "RPBE": 1.76, "ωB97M-V": 0.45}, {"member": "GaN", "note": "Its own record lists a doubt. Its barrier is out of a deeper well, in which a bond has already changed.", "r²SCAN+rVV10": 0.43, "HSE06-D3(BJ)": 0.23, "rev-vdW-DF2": 0.41, "RPBE": 1.8, "ωB97M-V": 0.49}, {"member": "InN", "note": "Its own record lists a doubt. Its saddle is very loose, or another motion's.", "r²SCAN+rVV10": 0.33, "HSE06-D3(BJ)": 0.16, "rev-vdW-DF2": 0.33, "RPBE": 1.45}, {"member": "In₀.₂₅Ga₀.₇₅N", "note": "Its own record lists a doubt. Its saddle is very loose, or another motion's.", "r²SCAN+rVV10": 0.3, "HSE06-D3(BJ)": 0.12, "rev-vdW-DF2": 0.28, "RPBE": 1.39, "ωB97M-V": 0.25}], "agreement": {"margin": 0.03, "all methods but RPBE": {"on_each_member's_sign": {"agree": 5, "disagree": 0}, "on_each_pair's_order": {"agree": 4, "disagree": 2, "too_close_to_tell": 4}}, "all methods": {"on_each_member's_sign": {"agree": 5, "disagree": 0}, "on_each_pair's_order": {"agree": 4, "disagree": 2, "too_close_to_tell": 4}}, "HSE06-D3(BJ) against r²SCAN+rVV10": {"on_each_member's_sign": {"agree": 5, "disagree": 0}, "on_each_pair's_order": {"agree": 4, "disagree": 1, "too_close_to_tell": 5}, "mean_difference": -0.224, "mean_absolute_difference_as_percent_of_the_mean_size": 57.7, "mean_absolute_difference_in_changes_between_members_as_percent_of_their_mean_size": 97.5}, "rev-vdW-DF2 against r²SCAN+rVV10": {"on_each_member's_sign": {"agree": 5, "disagree": 0}, "on_each_pair's_order": {"agree": 5, "disagree": 0, "too_close_to_tell": 5}, "mean_difference": -0.034, "mean_absolute_difference_as_percent_of_the_mean_size": 8.8, "mean_absolute_difference_in_changes_between_members_as_percent_of_their_mean_size": 50.0}, "ωB97M-V against r²SCAN+rVV10": {"on_each_member's_sign": {"agree": 4, "disagree": 0}, "on_each_pair's_order": {"agree": 3, "disagree": 0, "too_close_to_tell": 3}, "mean_difference": 0.02, "mean_absolute_difference_as_percent_of_the_mean_size": 11.2, "mean_absolute_difference_in_changes_between_members_as_percent_of_their_mean_size": 80.0}, "RPBE against r²SCAN+rVV10": {"on_each_member's_sign": {"agree": 5, "disagree": 0}, "on_each_pair's_order": {"agree": 6, "disagree": 0, "too_close_to_tell": 4}, "mean_difference": 1.22, "mean_absolute_difference_as_percent_of_the_mean_size": 313.9, "mean_absolute_difference_in_changes_between_members_as_percent_of_their_mean_size": 192.5}}}, {"quantity": "the adsorption energy, in eV", "methods_and_checks": ["Plane-wave PAW DFT on slabs in the DFT code, with no zero-point terms. A learned potential proposed the structures, r²SCAN+rVV10 converged them, and any other method is a single point on those. This sort of step hasn't been checked against measurements. Where 17 of our saddles' energies from the gas were set against experiments, mostly for small molecules on silicon and metals, r²SCAN+rVV10 was off by 0.38 eV on average (70% of their mean size), and too low in 16. On the same structures the error was 0.30 eV (55%) in rev-vdW-DF2, 0.28 eV (51%) in RPBE. RPBE has no dispersion term, so can put a state that dispersion binds, as it does a large adsorbed molecule, far too high. The methods' agreement is therefore also counted without it."], "members": [{"member": "AlN", "note": "Its own record lists a doubt.", "r²SCAN+rVV10": -0.97, "HSE06-D3(BJ)": -1.32, "rev-vdW-DF2": -0.9, "RPBE": 0.52, "ωB97M-V": -1.09}, {"member": "Al₀.₂₅Ga₀.₇₅N", "note": "Its own record lists a doubt. Its barrier is out of a deeper well, in which a bond has already changed.", "r²SCAN+rVV10": -0.8, "HSE06-D3(BJ)": -1.1, "rev-vdW-DF2": -0.72, "RPBE": 0.54, "ωB97M-V": -0.91}, {"member": "GaN", "note": "Its own record lists a doubt. Its barrier is out of a deeper well, in which a bond has already changed.", "r²SCAN+rVV10": -0.86, "HSE06-D3(BJ)": -1.14, "rev-vdW-DF2": -0.76, "RPBE": 0.51, "ωB97M-V": -0.97}, {"member": "InN", "note": "Its own record lists a doubt.", "r²SCAN+rVV10": -1.11, "HSE06-D3(BJ)": -1.38, "rev-vdW-DF2": -0.94, "RPBE": 0.29}, {"member": "In₀.₂₅Ga₀.₇₅N", "note": "Its own record lists a doubt.", "r²SCAN+rVV10": -1.32, "HSE06-D3(BJ)": -1.63, "rev-vdW-DF2": -1.17, "RPBE": 0.21, "ωB97M-V": -1.44}], "agreement": {"margin": 0.03, "all methods but RPBE": {"on_each_member's_sign": {"agree": 5, "disagree": 0}, "on_each_pair's_order": {"agree": 10, "disagree": 0}}, "all methods": {"on_each_member's_sign": {"agree": 0, "disagree": 5}, "on_each_pair's_order": {"agree": 7, "disagree": 0, "too_close_to_tell": 3}}, "HSE06-D3(BJ) against r²SCAN+rVV10": {"on_each_member's_sign": {"agree": 5, "disagree": 0}, "on_each_pair's_order": {"agree": 10, "disagree": 0}, "mean_difference": -0.302, "mean_absolute_difference_as_percent_of_the_mean_size": 29.8, "mean_absolute_difference_in_changes_between_members_as_percent_of_their_mean_size": 14.7}, "rev-vdW-DF2 against r²SCAN+rVV10": {"on_each_member's_sign": {"agree": 5, "disagree": 0}, "on_each_pair's_order": {"agree": 10, "disagree": 0}, "mean_difference": 0.114, "mean_absolute_difference_as_percent_of_the_mean_size": 11.3, "mean_absolute_difference_in_changes_between_members_as_percent_of_their_mean_size": 20.9}, "ωB97M-V against r²SCAN+rVV10": {"on_each_member's_sign": {"agree": 4, "disagree": 0}, "on_each_pair's_order": {"agree": 6, "disagree": 0}, "mean_difference": -0.115, "mean_absolute_difference_as_percent_of_the_mean_size": 11.6, "mean_absolute_difference_in_changes_between_members_as_percent_of_their_mean_size": 2.4}, "RPBE against r²SCAN+rVV10": {"on_each_member's_sign": {"agree": 0, "disagree": 5}, "on_each_pair's_order": {"agree": 7, "disagree": 0, "too_close_to_tell": 3}, "mean_difference": 1.43, "mean_absolute_difference_as_percent_of_the_mean_size": 140.9, "mean_absolute_difference_in_changes_between_members_as_percent_of_their_mean_size": 38.8}}}, {"quantity": "the reaction energy, in eV", "methods_and_checks": ["Plane-wave PAW DFT on slabs in the DFT code, with no zero-point terms. A learned potential proposed the structures, r²SCAN+rVV10 converged them, and any other method is a single point on those. This sort of step hasn't been checked against measurements. Where 17 of our saddles' energies from the gas were set against experiments, mostly for small molecules on silicon and metals, r²SCAN+rVV10 was off by 0.38 eV on average (70% of their mean size), and too low in 16. On the same structures the error was 0.30 eV (55%) in rev-vdW-DF2, 0.28 eV (51%) in RPBE. RPBE has no dispersion term, so can put a state that dispersion binds, as it does a large adsorbed molecule, far too high. The methods' agreement is therefore also counted without it."], "members": [{"member": "AlN", "note": "Its own record lists a doubt.", "r²SCAN+rVV10": 0.02, "HSE06-D3(BJ)": -0.28, "rev-vdW-DF2": -0.07, "RPBE": 0.28, "ωB97M-V": -0.11}, {"member": "Al₀.₂₅Ga₀.₇₅N", "note": "Its own record lists a doubt. Its barrier is out of a deeper well, in which a bond has already changed.", "r²SCAN+rVV10": 0.01, "HSE06-D3(BJ)": -0.26, "rev-vdW-DF2": -0.07, "RPBE": 0.28, "ωB97M-V": -0.1}, {"member": "GaN", "note": "Its own record lists a doubt. Its barrier is out of a deeper well, in which a bond has already changed.", "r²SCAN+rVV10": 0.07, "HSE06-D3(BJ)": -0.17, "rev-vdW-DF2": -0.02, "RPBE": 0.32, "ωB97M-V": -0.03}, {"member": "InN", "note": "Its own record lists a doubt.", "r²SCAN+rVV10": 0.2, "HSE06-D3(BJ)": 0.04, "rev-vdW-DF2": 0.12, "RPBE": 0.46}, {"member": "In₀.₂₅Ga₀.₇₅N", "note": "Its own record lists a doubt.", "r²SCAN+rVV10": 0.13, "HSE06-D3(BJ)": -0.07, "rev-vdW-DF2": 0.04, "RPBE": 0.36, "ωB97M-V": 0.05}], "agreement": {"margin": 0.03, "all methods but RPBE": {"on_each_member's_sign": {"agree": 1, "disagree": 2, "too_close_to_tell": 2}, "on_each_pair's_order": {"agree": 9, "disagree": 0, "too_close_to_tell": 1}}, "all methods": {"on_each_member's_sign": {"agree": 1, "disagree": 4}, "on_each_pair's_order": {"agree": 9, "disagree": 0, "too_close_to_tell": 1}}, "HSE06-D3(BJ) against r²SCAN+rVV10": {"on_each_member's_sign": {"agree": 1, "disagree": 2, "too_close_to_tell": 2}, "on_each_pair's_order": {"agree": 9, "disagree": 0, "too_close_to_tell": 1}, "mean_difference": -0.234, "mean_absolute_difference_as_percent_of_the_mean_size": 272.1, "mean_absolute_difference_in_changes_between_members_as_percent_of_their_mean_size": 71.4}, "rev-vdW-DF2 against r²SCAN+rVV10": {"on_each_member's_sign": {"agree": 2, "disagree": 0, "too_close_to_tell": 3}, "on_each_pair's_order": {"agree": 9, "disagree": 0, "too_close_to_tell": 1}, "mean_difference": -0.086, "mean_absolute_difference_as_percent_of_the_mean_size": 100.0, "mean_absolute_difference_in_changes_between_members_as_percent_of_their_mean_size": 6.1}, "ωB97M-V against r²SCAN+rVV10": {"on_each_member's_sign": {"agree": 1, "disagree": 0, "too_close_to_tell": 3}, "on_each_pair's_order": {"agree": 5, "disagree": 0, "too_close_to_tell": 1}, "mean_difference": -0.105, "mean_absolute_difference_as_percent_of_the_mean_size": 182.6, "mean_absolute_difference_in_changes_between_members_as_percent_of_their_mean_size": 39.0}, "RPBE against r²SCAN+rVV10": {"on_each_member's_sign": {"agree": 3, "disagree": 0, "too_close_to_tell": 2}, "on_each_pair's_order": {"agree": 9, "disagree": 0, "too_close_to_tell": 1}, "mean_difference": 0.254, "mean_absolute_difference_as_percent_of_the_mean_size": 295.3, "mean_absolute_difference_in_changes_between_members_as_percent_of_their_mean_size": 18.4}}}]}